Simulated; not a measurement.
{"material": "amorphous C₆₃H₁₈Si₁₃N₆ at 2.643 g/cm³", "family": "covalent amorphous films", "design": {"base": "C", "second": "H", "second_percent": 18, "third": "Si", "third_percent": 13, "fourth": "N", "fourth_percent": 6, "packing": 93}, "nominal_atomic_percent": {"C": 63.0, "H": 18.0, "N": 6.0, "Si": 13.0}, "method": "One cell of this glass, which learned potentials quenched from the melt and DFT then relaxed. One cell's values scatter about the glass's. Springs hindered gas molecules from forming while it was hot, and where there is Si they also hinder any O from bonding to C or H. The density is an input. So fast a quench leaves far more dangling bonds than a real film has, and the composition may really crystallise or unmix. VASP then calculated the cells in r²SCAN+rVV10 at one k-point, without spin. A cell counts as relaxed if no force is over 0.15 eV/Å. A learned potential proposes how the ions follow a strain or a field, and directions in which it slides are pinned. That can leave one cell's modulus a fifth too high. The moduli are Voigt's averages, an upper bound. Neighbours are counted within 0.4 Å of the sum of their covalent radii but not across four-membered rings, and their means are over the atoms other than hydrogen. The mean bond length averages each kind of bond's median, and leaves out bonds to hydrogen. The formation energy is from the elements' crystals and molecules, whose runs had their own cutoff and k-meshes, with no correction. The electrons' responses are plain r²SCAN's. The spectrum is of independent electrons on a finer mesh, with the empty bands raised by HSE06's shift. The index is at 633 nm, from ε∞ in a finite field, with that spectrum's dispersion. A defect's absorption can pull a cell's index below √ε∞.", "check_against_measurements": {"summary": "Against measurements on deposited films, at their measured densities, this method's mean error, and its root-mean-square error in a change, were: Young's modulus 15% high and 31% (9 cases, and 4 with no value); index 31% high and 76% (10 cases, and 7 with no value); dielectric constant κ 4% low and 23% (13 cases, and 1 with no value). Over amorphous materials of all sorts, they were 1% high and 2% for 50 bond lengths, and 1% high and 13% for 53 coordination numbers. The index did no better than predicting no change. No formation energy or thermal conductivity was compared.", "properties": {"Young's modulus": {"bar": "missed, with an error in a change of 31%, against a bar of 22% and 143% for predicting no change", "least_change_taken_as_resolved": "37%"}, "dielectric constant κ": {"bar": "missed, with an error in a change of 23%, against a bar of 15% and 40% for predicting no change", "least_change_taken_as_resolved": "27%"}, "mean bond length": {"bar": "missed, with an error in a change of 2.7% among films, against a bar of 2% and 22% for predicting no change", "least_change_taken_as_resolved": "4%"}, "mean coordination number": {"bar": "missed, with an error in a change of 13% (15% among films), against a bar of 10% and 69% for predicting no change", "least_change_taken_as_resolved": "17%"}}, "failed": {"refractive index": "an error in a change of 76%, against a bar of 3.5% and 18% for predicting no change"}}, "atoms_in_the_cell": {"C": 73, "H": 21, "N": 7, "Si": 15}, "density_g_per_cm3": 2.643, "youngs_modulus_gpa": 294.12, "mean_coordination": 3.516, "mean_bond_length_angstrom": 1.624, "formation_energy_ev_per_atom": 0.256, "pressure_gpa": 9.764, "bulk_modulus_gpa": 203.171, "shear_modulus_gpa": 116.832, "hse06_gap_between_levels_at_gamma_ev": 0.922, "failures": ["It gave no response to a field. Its ε∞ was very uneven or far too large, as a level in the gap can make it, and is left out."], "structure_from_the_learned_potential": {"cubic_cell_side_angstrom": 9.621, "positions_angstrom": {"C": [[9.598, 2.187, 1.561], [4.216, 2.11, 1.058], [8.143, 8.717, 8.004], [8.919, 1.062, 3.717], [5.283, 4.588, 3.032], [6.405, 7.005, 5.686], [9.233, 6.911, 3.581], [2.146, 9.026, 5.497], [8.155, 7.342, 7.845], [7.149, 8.052, 3.111], [6.423, 7.899, 9.272], [3.571, 9.006, 3.317], [4.515, 0.279, 7.715], [8.776, 0.219, 7.308], [5.713, 7.528, 0.798], [1.743, 2.738, 8.972], [4.094, 7.615, 5.149], [5.475, 4.812, 8.702], [1.538, 6.776, 2.155], [9.088, 8.434, 1.757], [7.66, 6.749, 5.196], [3.203, 8.533, 4.553], [0.236, 9.287, 0.878], [0.847, 0.963, 1.414], [1.573, 0.881, 2.748], [3.193, 4.479, 7.888], [1.979, 7.288, 9.109], [2.439, 5.934, 5.896], [8.907, 6.354, 5.769], [5.58, 1.243, 4.407], [2.63, 8.473, 8.611], [0.829, 9.509, 5.018], [4.605, 6.245, 7.027], [2.127, 6.197, 3.297], [6.806, 6.878, 8.294], [5.457, 7.57, 4.797], [6.799, 0.84, 5.241], [4.932, 8.541, 1.388], [0.642, 0.449, 3.809], [5.863, 7.023, 7.067], [6.775, 5.505, 8.851], [7.428, 0.626, 1.654], [4.93, 5.763, 2.305], [6.465, 3.967, 1.014], [2.404, 6.714, 0.842], [4.236, 9.334, 0.556], [1.63, 6.174, 4.687], [7.842, 8.84, 2.111], [4.787, 8.588, 2.776], [4.129, 3.105, 0.098], [1.989, 0.129, 8.167], [5.822, 8.117, 3.561], [4.02, 8.979, 8.799], [5.304, 3.899, 0.046], [7.085, 0.742, 0.026], [4.371, 4.257, 4.155], [7.112, 9.042, 8.988], [3.497, 0.841, 1.181], [9.031, 6.28, 7.238], [3.018, 3.446, 8.799], [5.828, 6.263, 1.312], [6.17, 3.738, 2.451], [2.062, 4.906, 6.966], [3.647, 6.63, 6.08], [8.143, 0.572, 4.822], [6.948, 5.437, 0.754], [8.365, 1.715, 2.415], [4.435, 5.15, 7.824], [9.072, 9.458, 5.751], [0.119, 7.192, 2.263], [7.933, 7.183, 3.86], [3.037, 0.566, 2.65], [0.255, 6.398, 4.749]], "H": [[5.48, 9.605, 7.314], [5.518, 8.048, 7.143], [3.34, 7.193, 1.102], [4.877, 0.428, 4.484], [5.056, 2.234, 1.733], [4.721, 1.262, 8.164], [4.375, 6.525, 2.836], [1.016, 8.649, 0.473], [8.825, 8.393, 5.754], [9.27, 9.562, 0.007], [6.522, 0.104, 5.989], [4.27, 5.114, 4.818], [1.978, 8.228, 6.221], [6.434, 0.774, 2.05], [7.176, 4.344, 6.693], [5.786, 1.384, 3.355], [6.05, 1.086, 0.089], [7.232, 3.264, 0.683], [1.7, 1.933, 3.011], [3.513, 1.384, 3.215], [2.651, 5.643, 0.72]], "N": [[7.851, 3.331, 4.869], [0.194, 5.106, 0.026], [1.044, 3.456, 4.382], [8.924, 4.479, 2.563], [0.548, 2.254, 6.41], [3.204, 2.257, 5.956], [8.543, 3.171, 8.499]], "Si": [[8.794, 5.647, 1.341], [4.678, 2.741, 5.176], [3.043, 0.656, 6.661], [0.187, 3.334, 0.028], [3.091, 4.685, 2.768], [2.077, 1.173, 0.108], [7.693, 1.732, 8.08], [0.85, 3.652, 2.672], [1.817, 3.311, 5.935], [9.34, 2.526, 4.968], [0.632, 1.215, 7.729], [0.949, 6.001, 8.256], [8.068, 4.69, 7.84], [7.714, 3.347, 3.147], [6.758, 2.616, 6.105]]}}, "structure_relaxed_by_dft": {"cubic_cell_side_angstrom": 9.621, "positions_angstrom": {"C": [[9.604, 2.19, 1.562], [4.245, 2.115, 1.067], [8.158, 8.704, 8.008], [8.932, 1.121, 3.724], [5.298, 4.608, 3.07], [6.406, 7.004, 5.677], [9.246, 6.938, 3.559], [2.133, 9.016, 5.487], [8.184, 7.334, 7.837], [7.148, 8.081, 3.096], [6.414, 7.898, 9.275], [3.566, 9.004, 3.318], [4.509, 0.323, 7.741], [8.735, 0.228, 7.292], [5.682, 7.512, 0.792], [1.77, 2.75, 9.015], [4.091, 7.612, 5.151], [5.515, 4.788, 8.699], [1.54, 6.775, 2.114], [9.075, 8.447, 1.725], [7.655, 6.741, 5.166], [3.199, 8.532, 4.56], [0.212, 9.295, 0.828], [0.839, 0.954, 1.398], [1.562, 0.853, 2.732], [3.219, 4.465, 7.884], [1.994, 7.278, 9.09], [2.464, 5.918, 5.871], [8.902, 6.33, 5.724], [5.601, 1.207, 4.497], [2.703, 8.413, 8.566], [0.816, 9.485, 5.0], [4.618, 6.245, 7.046], [2.11, 6.146, 3.258], [6.822, 6.871, 8.301], [5.454, 7.566, 4.794], [6.805, 0.624, 5.148], [4.921, 8.552, 1.389], [0.632, 0.423, 3.792], [5.878, 7.033, 7.072], [6.795, 5.51, 8.886], [7.429, 0.678, 1.642], [4.91, 5.758, 2.323], [6.48, 3.977, 1.042], [2.399, 6.673, 0.822], [4.249, 9.336, 0.551], [1.64, 6.163, 4.643], [7.83, 8.875, 2.098], [4.792, 8.607, 2.783], [4.142, 3.122, 0.128], [2.015, 0.113, 8.156], [5.82, 8.134, 3.561], [4.065, 8.935, 8.783], [5.323, 3.902, 0.066], [7.074, 0.752, 0.001], [4.354, 4.201, 4.135], [7.134, 9.025, 9.006], [3.505, 0.849, 1.168], [9.035, 6.282, 7.184], [3.047, 3.446, 8.802], [5.797, 6.267, 1.32], [6.158, 3.732, 2.473], [2.1, 4.88, 6.938], [3.642, 6.627, 6.089], [8.108, 0.511, 4.801], [6.927, 5.448, 0.792], [8.376, 1.742, 2.409], [4.471, 5.14, 7.823], [9.069, 9.434, 5.755], [0.133, 7.234, 2.252], [7.933, 7.213, 3.839], [3.034, 0.567, 2.637], [0.255, 6.386, 4.717]], "H": [[5.495, 0.085, 7.34], [5.534, 8.059, 7.172], [3.369, 7.085, 1.075], [4.821, 0.455, 4.606], [5.109, 2.205, 1.725], [4.634, 1.334, 8.169], [4.359, 6.508, 2.871], [0.971, 8.663, 0.375], [8.839, 8.372, 5.799], [9.203, 9.613, 0.007], [6.575, 0.059, 6.044], [4.163, 5.026, 4.823], [1.967, 8.227, 6.222], [6.437, 0.844, 2.051], [7.076, 4.48, 6.871], [5.733, 1.388, 3.434], [6.018, 1.043, 0.063], [7.242, 3.262, 0.718], [1.668, 1.909, 2.999], [3.508, 1.387, 3.205], [2.625, 5.581, 0.703]], "N": [[7.837, 3.339, 4.911], [0.026, 5.1, 9.535], [1.058, 3.449, 4.371], [8.944, 4.465, 2.572], [0.555, 2.256, 6.401], [3.23, 2.25, 5.94], [8.552, 3.115, 8.453]], "Si": [[8.759, 5.656, 1.387], [4.73, 2.742, 5.209], [3.049, 0.652, 6.65], [0.183, 3.272, 0.017], [3.116, 4.681, 2.698], [2.08, 1.148, 0.091], [7.64, 1.716, 8.001], [0.876, 3.657, 2.672], [1.835, 3.292, 5.909], [9.337, 2.523, 4.957], [0.64, 1.159, 7.67], [0.965, 6.047, 8.193], [8.274, 4.764, 8.112], [7.695, 3.35, 3.174], [6.73, 3.125, 6.243]]}}, "run_times": ["melt and quenches on learned NEPs in LAMMPS, and an anneal on PET-MAD-S 1.6, 6 runs (112 to 116 atoms): 5,697 to 7,984 s each on 4 vCPUs (AMD EPYC).", "r²SCAN+rVV10 relaxation in VASP, 6 runs (112 to 116 atoms): 279 to 525 s each on 16 vCPUs (AMD EPYC, Intel Xeon).", "r²SCAN response to a field in VASP, 2 runs (116 atoms): 857 to 1,198 s each on 16 vCPUs (AMD EPYC, Intel Xeon).", "r²SCAN+rVV10 force constants in VASP, 2 runs (116 atoms): 502 to 537 s each on 16 vCPUs (AMD EPYC, Intel Xeon).", "r²SCAN+rVV10 elastic constants in VASP, 6 runs (112 to 116 atoms): 499 to 733 s each on 16 vCPUs (AMD EPYC, Intel Xeon).", "HSE06 levels in VASP, 4 runs (116 atoms): 50 to 87 s each on 16 vCPUs (AMD EPYC, Intel Xeon).", "r²SCAN optical spectrum in VASP, 4 runs (116 atoms): 182 to 810 s each on 16 vCPUs (AMD EPYC, Intel Xeon).", "r²SCAN response to a field in VASP, with no result, 2 runs: 41 to 63 s each on 16 vCPUs (AMD EPYC)."]}